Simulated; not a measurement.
{"formula": "PmTb3S6", "space_group": "P2_1/m", "property": "refractive index and optical absorption", "method": {"name": "r²SCAN by independent particles, moved to HSE06's gap, without excitons, local fields, phonons or spin–orbit coupling", "program": "our DFT code", "known_error": "We have no test with 4f electrons held in the core, and in our tests on 54 other crystals with direct gaps over 1.2 eV, it missed the refractive index measured below the gap by 3% on average."}, "notes": ["The 4f electrons of Pm and Tb are held in the core, so every transition from or to them is missing, and the real crystal can absorb light below these onsets.", "The onsets share the error of HSE06's gap. In our tests on six semiconductors with 4f electrons in the core, HSE06's gap was narrower than the measured one, mostly an edge of absorption, by 0.35 eV on average and by up to 0.6.", "The remaining notes are on the crystal's structure and ground state.", "Pm and Tb are calculated as trivalent, with their 4f electrons held in the core, so those moments and levels are left out. Their PAW files are pslibrary's, regenerated with an added f projector that was set by agreement with VASP.", "The gap in r²SCAN is typically 20 to 30% too narrow, by our tests."], "caution": "Some of these results are doubtful; see the notes after them.", "structure": {"cell": {"a": 11.089, "b": 3.99, "c": 11.371, "beta": 108.64}, "sites": [["Pm", "2e", 0.0471, 0.25, 0.1926], ["Tb", "2e", 0.1614, 0.25, 0.5853], ["Tb", "2e", 0.4372, 0.25, 0.3318], ["Tb", "2e", 0.6812, 0.25, 0.0031], ["S", "2e", 0.1149, 0.25, 0.9626], ["S", "2e", 0.3968, 0.25, 0.5609], ["S", "2e", 0.4777, 0.25, 0.1118], ["S", "2e", 0.7398, 0.25, 0.7744], ["S", "2e", 0.8063, 0.25, 0.2513], ["S", "2e", 0.918, 0.25, 0.5962]], "relaxed_in": "r²SCAN", "starting_structure": "a calculated one from the Alexandria database"}, "values": {"refractive_index_at_long_wavelengths": 2.5, "electronic_permittivity": 6.27, "refractive_index_at_589_nm": 2.68, "refractive_index_at_589_nm_by_polarisation": {"at 3° from a": 2.66, "along b": 2.69, "nearly perpendicular to the ab plane": 2.7}, "birefringence_at_long_wavelengths": 0.028, "birefringence_at_589_nm": 0.041, "abbe_number": null, "onset_of_direct_absorption_at_1_per_μm_eV": 2.45, "onset_above_band_gap_eV": 0.62, "onset_of_direct_absorption_at_10_per_μm_eV": 3.69, "direct_absorption_at_589_nm_per_μm": 0.036, "efficiency_of_an_ideal_solar_cell_0.5_μm_thick_by_direct_absorption_percent": 10.2}, "ground_state": {"method": "r²SCAN", "program": "our DFT code", "energy_above_hull_meV_per_atom": 0, "magnetic_order_without_4f_moments": "none"}, "notes_on_the_results": {"notes": ["Every transition is moved up by 0.48 eV, which makes the least direct gap 1.83 eV, as in HSE06. That is also its band gap.", "The transition across r²SCAN's least direct gap, at Γ, is forbidden or nearly so: its Kane energy 2|p|²/m is under 0.01 eV. The first transition at that point whose mean Kane energy is 1 eV or more lies 1.41 eV higher.", "Direct absorption that is under 1 per μm, but can still matter in a thick piece, begins at the least direct gap of 1.83 eV.", "Some polarisation reaches 1 per μm at 2.36 eV, and at 2.55 eV all of them do, a spread of 0.19 eV. The first polarisation lies at 23° from c and the last along b, 90° apart.", "Up to 9 eV, the mean ε₂, smoothed by 0.1 eV, has a peak of 8.9 at 5.9 eV.", "Light of 589 nm lies above the direct gap, so the index there is the real part of a complex one, which we haven't tested and which can change fast with the wavelength. The mean index rises by 0.1688 from 656 to 486 nm, for an Abbe number of 10.0, which doesn't count, since the crystal absorbs at or near those wavelengths.", "Sunlight (AM1.5G) offers 18.9 mA/cm² above the band gap of 1.83 eV, of which a film 500 nm thick on a mirror, with no reflection at its front, absorbs 7.4. With only the radiative loss of a perfect absorber with that gap, a film's efficiency would be 10.2%."]}, "run_times": {"this_property": ["Our DFT code, HSE06 single point with band energies (20 atoms, 36 k-points, bands at 3 k-points): 30 min on 32 vCPUs (Intel Xeon).", "Our DFT code, r²SCAN single point with independent-particle optics (20 atoms, 40 k-points, 20-point k-mesh for the optics, 208 bands, k·p interpolation between the k-points): 5.2 min on 4 vCPUs (Intel Xeon).", "Our DFT code, r²SCAN single point with independent-particle optics (20 atoms, 40 k-points, 1 k-point for the optics, 70 empty bands): 85 s on 4 vCPUs (Intel Xeon).", "Together these used 17 vCPU-hours."]}}